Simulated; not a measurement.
{"formula": "ScRuSn", "space_group": "I4/mmm", "property": "surface energy and work function", "of": {"face": "(1 0 3)", "terminations": ["Sc, with Ru at 1.19 Å beneath it as cut", "Sn, with Ru at 1.19 Å beneath it as cut"]}, "method": {"name": "r²SCAN on a slab", "program": "dft", "known_error": "In our r²SCAN tests, work functions were 0.2 eV too low on average and up to 0.7 (37 faces of 16 crystals), and five elements' mean surface energies within 21% of measurement; compounds' are untested."}, "notes": ["The surface stress is rough: in our test on one face of a metal, it went from 0.8 to 1.9 N/m with the mesh and the thickness.", "The cut isn't flat, but goes round some atoms.", "The cut breaks 17.6 Sc–Sn (3.06 to 3.16 Å), 5.0 Ru–Ru (3.06 Å), 5.0 Ru–Sn (2.74 Å) and 5.0 Sc–Ru (2.74 Å) bonds per nm², for the two new faces together.", "The slab's two sides differ, so its energy and stress are their means, and any pair of numbers is in the order of the terminations.", "The slab is bare and stoichiometric. A learned potential (PET-OMat) chose its cut and starting positions, from which r²SCAN relaxed it, with its middle held. A reconstruction may have been missed, and no other thickness was tried.", "The values leave out spin–orbit coupling."], "caution": "Some of these results are doubtful; see the notes after them.", "structure": {"cell": {"a": 4.322, "c": 13.078}, "sites": [["Sc", "4e", 0, 0, 0.1294], ["Ru", "4c", 0, 0.5, 0], ["Sn", "4e", 0, 0, 0.371]], "relaxed_in": "r²SCAN", "starting_structure": "a calculated one from the Open Quantum Materials Database", "slab": {"atoms": 30, "thickness_A": 15.3, "surface_cell": {"a": 4.32, "b": 9.46, "gamma": 103.2}}}, "values": {"mean_surface_energy_J_per_m2": 1.63, "work_function_eV": [3.3, 4.22], "mean_tensile_surface_stress_averaged_over_directions_N_per_m": 0.6, "outer_atoms_move_out_from_slab_middle_A": [{"Sc": -0.22}, {"Sn": -0.03}]}, "ground_state": {"method": "r²SCAN", "program": "dft", "energy_above_hull_meV_per_atom": 0, "magnetic_order": "none"}, "notes_on_the_results": {"notes": ["The final run, on a finer mesh than the relaxation's, leaves forces of up to 0.10 eV/Å, so the moves are rough.", "Another cut of this face gives 1.58 J/m²."]}, "run_times": {"this_property": ["The learned potential PET-OMat, first guess at the structure, which DFT may not use (6 atoms): 9 s on 4 vCPUs (AMD EPYC).", "The learned potential PET-OMat, screening and relaxations of candidate slabs, 3 runs (at most 112 atoms): from 51 s to 1.8 min (both of those: 1 face) on 16 vCPUs, summing to 4.1 min.", "r²SCAN relaxation in a fixed cell, 4 runs (cell with vacuum): from 9 s (12 atoms, 81 k-points, 5 steps) to 2.0 min (60 atoms, 20 k-points, 7 steps) on 16 vCPUs (AMD EPYC), summing to 5.0 min.", "r²SCAN single point, 3 runs: from 23 s (12 atoms, 169 k-points, cell with vacuum) to 75 s (6 atoms, 1,716 k-points) on 4 vCPUs (AMD EPYC), summing to 2.4 min.", "r²SCAN single point, 5 runs: from 41 s (6 atoms, 1,885 k-points) to 1.9 min (60 atoms, 42 k-points, cell with vacuum) on 16 vCPUs (AMD EPYC), summing to 6.7 min.", "Together these used 4.4 vCPU-hours.", "These runs were for 4 cuts of its faces together."]}}